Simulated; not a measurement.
{"formula": "Ag3VO4", "space_group": "C2/c", "property": "relaxed structure and ground state", "method": {"name": "PBE", "program": "VASP 6.6.1", "in_general": "The crystal is relaxed with density functional theory in VASP, a plane-wave PAW code, using PBE, a GGA functional, with spin. DFT starts from a learned potential's guess (PET-MAD or PET-OMat) where that lies near the starting structure, and from the starting structure too where the guess goes far. A few collinear magnetic orders are tried wherever a moment survives, and the relaxation keeps the starting symmetry unless such an order lowers it. All this is at 0 K, for perfectly ordered crystals, without zero-point energy, spin–orbit coupling, a Hubbard U or long-range dispersion forces. VASP gives the energies, forces and stresses, and our own optimiser moves the atoms and the cell, with the stress corrected for the finite cutoff."}, "values": {"volume_Å3_per_atom": 15.35, "density_g_per_cm3": 5.93, "formation_energy_eV_per_atom": -1.119, "band_gap_eV": 0.99, "least_direct_gap_eV": 1.29, "magnetic_order": "none"}, "structure": {"cell": {"a": 10.482, "b": 5.132, "c": 10.195, "beta": 116.38}, "sites": [["Ag", "4a", 0, 0, 0], ["Ag", "8f", 0.244, 0.4574, 0.0981], ["V", "4e", 0, 0.5619, 0.25], ["O", "8f", 0.0988, 0.3621, 0.395], ["O", "8f", 0.1128, 0.2427, 0.7036]], "relaxed_in": "PBE", "starting_structure": "a measured one from the Crystallography Open Database", "before_relaxation": {"space_group": "C2/c", "cell": {"a": 10.177, "b": 4.979, "c": 10.215, "beta": 115.69}, "sites": [["Ag", "4a", 0, 0, 0], ["Ag", "8f", 0.2398, 0.4592, 0.0977], ["V", "4e", 0, 0.5362, 0.25], ["O", "8f", 0.0936, 0.3343, 0.3973], ["O", "8f", 0.1185, 0.2639, 0.7107]]}}, "measured": ["Measured at 100 K: a = 10.177 Å, b = 4.979 Å, c = 10.215 Å and β = 115.69° (Cloet et al., Chemistry of Materials, 2012; COD 4001677). The relaxed volume is 5.3% larger. In the measured cell, the relaxed fractional coordinates put every atom within 0.16 Å of its measured place."], "notes_on_the_results": {"notes": ["Relaxed Ag₃VO₄: space group C2/c, 16 atoms in the primitive cell, 15.35 Å³ per atom, 5.93 g/cm³", "Neighbours: Ag1 has 4 O (2 at 2.25 and 2 at 2.58 Å, the nearest two 180° apart) [AgO₄ square, uneven bonds, angles 81 to 99°]. Ag2 has 4 O (2 at 2.16 to 2.17 and 2 at 2.59 to 2.63 Å, the nearest two 177° apart) and 1 Ag at 2.96 Å [AgO₄, with angles of 82 to 177°]. V has 4 O (2 at 1.72 and 2 at 1.77 Å) [VO₄ tetrahedron]. O1 has 1 V at 1.72 Å and 3 Ag (1 at 2.16, 1 at 2.58 and 1 at 2.63 Å). O2 has 1 V at 1.77 Å and 3 Ag (1 at 2.17, 1 at 2.25 and 1 at 2.59 Å). The shortest Ag–V distance is 3.17 Å.", "Formation energy: −1.119 eV per atom, from fcc Ag (space group Fm-3m), bcc V (space group Im-3m) and O₂ molecules.", "Magnetism: no moments. No lower state came from starting with parallel or opposed spins.", "Band gap (PBE): 0.99 eV, indirect, from a point near k = (0, 0.55, 0) to Γ. The least direct gap is 1.29 eV, at a point near k = (0, 0.33, 0). Here k is in the reciprocal axes of the conventional cell."]}, "run_times": {"this_calculation": ["VASP, PBE single point, 4 runs (16 atoms): from 33 s (25 k-points, light settings) to 2.0 min (24 k-points, spin-polarised, light settings) on 32 vCPUs (AMD EPYC), summing to 4.8 min.", "The learned potential PET-OMat, finite-difference Hessian to precondition DFT's relaxation (16 atoms): 11 s on 4 vCPUs (Intel Xeon).", "VASP, PBE relaxation (16 atoms, 24 k-points, 6 steps): 7.9 min on 32 vCPUs (AMD EPYC).", "VASP, PBE single point with band energies (16 atoms, 98 k-points, bands at 225 k-points): 6.0 min on 32 vCPUs (Intel Xeon).", "Together these used 10 vCPU-hours."]}}